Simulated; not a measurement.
{"formula": "YAgSe2", "space_group": "P-42_1m", "property": "dielectric response", "method": {"name": "r²SCAN perturbation theory, at 0 K", "program": "dft", "known_error": "In our tests against measurements, in r²SCAN, electronic permittivities over 5, in transition metals' compounds, were typically 16% too high (12 crystals), and static ones under 20 in those compounds were 13% off (10, mostly measured at room temperature)."}, "notes": ["In our tests on crystals that have gaps under 1.5 eV and no Pb or Bi, the electronic permittivity was up to 40% off.", "The indices and the reflectance, at normal incidence, hold well below the gap and above the vibrations, and the polarisability is by Clausius and Mossotti's relation. A single permittivity is a mean over directions, and the single index and the reflectance follow from the mean electronic permittivity. The principal indices are listed lowest first, and the birefringence is their spread.", "Tensors have x along a and y in the plane of a and b, and a Born tensor is that of the atom at its site's listed position, with a row for each direction of the field.", "The listed frequencies are harmonic, at Γ and transverse, with each degenerate set given once. Stability away from Γ wasn't calculated.", "The static permittivity is for a cell that keeps its shape, so it leaves out any part from a piezoelectric strain.", "The remaining notes are on the crystal's structure and ground state.", "r²SCAN puts Cu's and Ag's filled d levels too high, so such a compound's gap is typically 0.6 to 1.1 eV too narrow, and can close."], "caution": "Some of these results are doubtful; see the notes after them.", "values": {"static_permittivity": 17.1, "electronic_permittivity": 7.84, "ionic_permittivity": 9.26, "refractive_index": 2.8, "principal_refractive_indices": [2.714, 2.841, 2.841], "birefringence": 0.127, "reflectance_below_the_gap": 0.224, "electronic_polarisability_Å3_per_formula_unit": 16.3, "static_permittivity_tensor": [[17.4, 0, 0], [0, 17.4, 0], [0, 0, 16.6]], "electronic_permittivity_tensor": [[8.07, 0, 0], [0, 8.07, 0], [0, 0, 7.37]], "born_charges_e": [{"site": "Ag", "mean": 1.02, "tensor": [[1.12, 0.09, 0], [-0.09, 1.12, 0], [0, 0, 0.82]]}, {"site": "Y", "mean": 4.29, "tensor": [[4.23, -0.21, 0], [-0.21, 4.23, 0], [0, 0, 4.42]]}, {"site": "Se", "mean": -2.66, "tensor": [[-2.67, -0.85, -0.11], [-0.85, -2.67, -0.11], [-0.04, -0.04, -2.62]]}], "infrared_active_frequencies_cm-1": [59, 76, 79, 138, 141, 147, 168, 179, 197], "permittivity_that_each_adds": [0.37, 0.01, 0.01, 1.07, 2.94, 3.02, 0.19, 1.62, 0.05], "other_optical_frequencies_cm-1": [37, 74, 104, 154, 160, 167], "highest_polar_longitudinal_frequency_cm-1": 227}, "structure": {"cell": {"a": 6.781, "c": 4.281}, "sites": [["Ag", "2a", 0, 0, 0], ["Y", "2c", 0, 0.5, 0.2171], ["Se", "4e", 0.2015, 0.7015, 0.7245]], "relaxed_in": "r²SCAN", "starting_structure": "a calculated one from the Alexandria database"}, "ground_state": {"method": "r²SCAN", "program": "dft", "energy_above_hull_meV_per_atom": 0, "magnetic_order": "none"}, "notes_on_the_results": {"notes": ["The k-mesh may be coarse for the vibrations. It wasn't refined further, since a small error in their forces would change the static permittivity by under 4%.", "The least direct gap is only 1.36 eV in r²SCAN, whose gaps are usually too narrow, so the electronic permittivity and the figures that grow with it may be too large. In our tests r²SCAN's ε∞ was 7% above measurement in GaAs, but 29% in Cu₂O, whose band edge has d states.", "Of the 9.26 that the ions add to the mean permittivity, 3.02 comes from the vibration at 147 cm⁻¹ (kinetic energy 56% Y and 43% Se), 2.94 from that at 141 cm⁻¹ (67% Se, 23% Ag and 11% Y) and 1.62 from that at 179 cm⁻¹ (57% Se and 40% Y). The lowest vibration that adds 0.1 or more is at 59 cm⁻¹ (51% Ag, 25% Y and 23% Se), and adds 0.37. The polar vibrations' mean frequency, weighted by what each adds and taken over inverse squares, is 135 cm⁻¹.", "The lowest optical vibration's kinetic energy is 87% Ag and 13% Se, and the highest one's 99% Se."]}, "run_times": {"this_property": ["r²SCAN DFPT Γ-point phonons, permittivity and Born charges with their ground state (8 atoms, 128 k-points, further k-points of its own for the field's response): 60 s on 16 vCPUs (Intel Xeon)."]}}